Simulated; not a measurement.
{"formula": "VCrRuGa", "space_group": "F-43m", "property": "relaxed structure and formation energy", "method": {"name": "r²SCAN", "program": "dft", "known_error": "On magnetic metals in our tests, it missed measured formation enthalpies by 0.08 eV per atom and volumes by 2% on average. Its competing phases and elements may have used any of our builds. Put on one zero, their energies agreed within 0.13 meV per atom in nine of ten, but about one magnetic run in fifty ended in another state."}, "notes": ["A learned potential took the relaxation's first steps, and DFT finished it. No distortion of lower symmetry was looked for, except any that an order of spins or orbitals brings, so the crystal may be unstable against one.", "The hull is built from a list of measured and predicted phases of these elements, in the same method. Most of those were relaxed by a learned potential and then loosely by DFT, which in a few left the potential's cell as it was.", "In our tests the cohesive energies of 22 transition metals missed by 0.4 eV per atom on average, and a compound carries its elements' errors in proportion.", "The states at the Fermi level are averaged over about 0.1 eV.", "Our list of phases has no other structure of this formula, so none was compared.", "r²SCAN puts the magnetic metals Cr, Fe and Co too low in energy beside many of their compounds, so one that has been made can seem unstable, most of all where that element is among its competing phases. In our tests, the formation energies of CoSb, Co₂P, Zr₂Co, HfCo₂, FeGe, FeSi and Cr₃Si lay about 0.1 to 0.2 eV per atom above measured ones, but those of Pt's alloys with Cr or Fe (CrPt₃, FePt, FePt₃ and Fe₃Pt) lay about as far below.", "r²SCAN can give a metal moments that are too large, or that the real one lacks, and can choose the wrong order."], "structure": {"cell": {"a": 5.991}, "sites": [["V", "4a", 0, 0, 0], ["Cr", "4c", 0.25, 0.25, 0.25], ["Ru", "4d", 0.75, 0.75, 0.75], ["Ga", "4b", 0.5, 0.5, 0.5]], "relaxed_in": "r²SCAN", "before_relaxation": {"source": "a calculated one from the Open Quantum Materials Database", "space_group": "F-43m", "cell": {"a": 5.996}, "sites": [["V", "4a", 0, 0, 0], ["Cr", "4c", 0.25, 0.25, 0.25], ["Ru", "4d", 0.75, 0.75, 0.75], ["Ga", "4b", 0.5, 0.5, 0.5]]}}, "values": {"formation_energy_eV_per_atom": -0.34, "energy_above_hull_meV_per_atom": 13, "cohesive_energy_eV_per_atom": 4.66, "band_gap_eV": 0.0, "states_at_fermi_level_per_eV_per_atom": 0.56, "unenhanced_sommerfeld_coefficient_mJ_per_K2_per_mol_of_atoms": 1.33, "density_g_per_cm3": 8.46, "volume_Å3_per_atom": 13.44, "magnetic_order": "ferrimagnetic", "kind_of_order_is_decided_in_this_method": true, "net_moment_μB_per_formula_unit": 1.98, "dimensions_of_bonding": 3, "is_polar": false, "nearest_neighbours_Å": {"Cr–Ga": 2.59, "V–Cr": 2.59, "V–Ru": 2.59}, "neighbours": {"V": "4 Cr at 2.59 Å, 4 Ru at 2.59 Å and 6 Ga at 3.00 Å", "Cr": "4 V at 2.59 Å, 4 Ga at 2.59 Å and 6 Ru at 3.00 Å", "Ru": "4 V at 2.59 Å, 4 Ga at 2.59 Å and 6 Cr at 3.00 Å", "Ga": "4 Cr at 2.59 Å, 4 Ru at 2.59 Å and 6 V at 3.00 Å"}, "lowest_mixture_of_other_formulas": [{"formula": "Ru2VGa", "space_group": "Fm-3m", "share_of_atoms": 0.449, "formation_energy_eV_per_atom": -0.554, "structure_is_from": "the Materials Project"}, {"formula": "Cr4Ga", "space_group": "I4/m", "share_of_atoms": 0.312, "formation_energy_eV_per_atom": -0.062, "structure_is_from": "Alexandria"}, {"formula": "V5RuGa2", "space_group": "P-4m2", "share_of_atoms": 0.205, "formation_energy_eV_per_atom": -0.364, "structure_is_by_analogy": true}, {"formula": "V2Ga5", "space_group": "P4/mbm", "share_of_atoms": 0.034, "formation_energy_eV_per_atom": -0.305, "structure_is_from": "the Materials Project"}], "energy_above_that_mixture_meV_per_atom": 13}, "notes_on_the_results": {"notes": ["The formation energy is relative to bcc V, antiferromagnetic bcc Cr, hcp Ru and α-Ga."]}, "run_times": {"relaxation_and_ground_state": ["The learned potential PET-OMat, first guess at the structure, which DFT may not use (4 atoms): 8 s on 4 vCPUs (AMD EPYC).", "r²SCAN single point (4 atoms, 6×6×6 k-mesh, spin-polarised): 10 s on 4 vCPUs (AMD EPYC).", "r²SCAN relaxation (4 atoms, 9×9×9 k-mesh, spin-polarised, 4 steps): 12 s on 4 vCPUs (AMD EPYC).", "r²SCAN relaxation, 2 runs (spin-polarised): 10 s (4 atoms, 16×16×16 k-mesh, 4 steps) and 10 s (8 atoms, 392 k-points, 6 steps) on 16 vCPUs (AMD EPYC).", "r²SCAN single point, 10 runs: from 5 s (4 atoms, 9×9×9 k-mesh, light settings) to 43 s (8 atoms, 864 k-points, spin-polarised) on 4 vCPUs (AMD EPYC), summing to 2.6 min.", "r²SCAN single point (16 atoms, 256 k-points, spin-polarised, light settings): 12 s on 16 vCPUs (AMD EPYC).", "r²SCAN single point with band energies, 3 runs (4 atoms, 16×16×16 k-mesh, spin-polarised): from 16 s (bands at 2 k-points) to 25 s (bands at 145 k-points) on 4 vCPUs (AMD EPYC), summing to 62 s.", "Together these used 25 vCPU-minutes."]}}